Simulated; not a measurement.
{"formula": "Fe15O16", "space_group": "C2/m", "property": "lattice thermal conductivity", "of": {"temperature_K": 300}, "method": {"name": "harmonic phonons by finite displacements in r²SCAN+U", "program": "Our DFT code for the forces and phonopy 4.13 for the interpolation, with our own scripts for the force constants and sums", "known_error": "In our tests of r²SCAN, 11 of 136 crystals with a measured structure had an imaginary mode, and in 7 crystals whose lowest mode was at 20i to 73i cm⁻¹, VASP's lay within 9 cm⁻¹ of it."}, "notes": ["Wavevectors q are in the reciprocal axes of the conventional cell.", "The remaining notes are on the crystal's structure and ground state.", "In our tests on oxides, the gap in r²SCAN with a U missed measured ones by 0.5 eV on average, and was about as often too wide as too narrow.", "r²SCAN+U can choose the wrong magnetic order, or give one to a crystal that really has none.", "With a U, an order of the d orbitals can distort a crystal far more than it really does."], "caution": "Some of these results are doubtful; see the notes after them.", "values": {"conductivity_W_per_m_K": null}, "structure": {"cell": {"a": 10.532, "b": 6.138, "c": 10.669, "beta": 107.6}, "sites": [["Fe", "2a", 0, 0, 0], ["Fe", "2b", 0, 0.5, 0], ["Fe", "2c", 0, 0, 0.5], ["Fe", "4e", 0.25, 0.25, 0], ["Fe", "4i", 0.246, 0, 0.7447], ["Fe", "4i", 0.2495, 0, 0.2338], ["Fe", "4i", 0.3173, 0, 0.467], ["Fe", "8j", 0.0026, 0.249, 0.2557], ["O", "4i", 0.1157, 0, 0.8568], ["O", "4i", 0.1257, 0, 0.3806], ["O", "4i", 0.3801, 0, 0.12], ["O", "4i", 0.3845, 0, 0.6513], ["O", "8j", 0.1299, 0.2392, 0.1189], ["O", "8j", 0.1322, 0.2614, 0.6268]], "relaxed_in": "r²SCAN+U (U = 2.5 eV on Fe)", "starting_structure": "a calculated one from the Materials Project"}, "ground_state": {"method": "r²SCAN+U", "program": "our DFT code", "energy_above_hull_meV_per_atom": 57, "magnetic_order": "ferrimagnetic"}, "notes_on_the_results": {"notes": ["No conductivity was calculated, since the Boltzmann equation needs every phonon to be real.", "There are imaginary modes at 6 of the 6 wavevectors that were calculated. The lowest calculated mode is 409i cm⁻¹ at q = (1, 0, 1/2). It has 86% of its kinetic energy on O and 14% on Fe. O moves furthest. So the crystal, as calculated, would distort at 0 K.", "In a magnet with a gap, an imaginary mode of over half the spectrum's highest frequency may mean that the electrons' calculated state is itself unstable, or nearly so, to another order of charges or orbitals. Its size may then be far off, and it needn't show that the real crystal distorts.", "Its d or f orbitals are ordered, and how its modes split depends on which of their states the search found.", "The remaining notes are on the crystal's structure and ground state.", "The crystal's relaxation began in space group R-3m with 31 atoms in the primitive cell, and didn't keep that symmetry.", "The lowest calculated mixture of competing phases rests on the fitted energy of Fe, with which that metal's compounds are usually off by 0.1 eV for each of its atoms, and seldom by over 0.3. Alloys and other metal-rich compounds of Fe are left out in r²SCAN+U, and one of them might lower the mixture."]}, "run_times": {"this_property": ["Our DFT code, r²SCAN+U single point, 248 runs (spin-polarised): from 70 s (31 atoms, 120 k-points) to 28 min (62 atoms, 60 k-points) on 16 vCPUs, summing to 58 h.", "Our DFT code, PBEsol+U single point, 2 runs (31 atoms, 30 k-points, spin-polarised): 42 to 85 s each on 4 vCPUs (Intel Xeon).", "Our DFT code, PBEsol+U single point (31 atoms, 108 k-points, spin-polarised): 50 s on 16 vCPUs (Intel Xeon).", "Our DFT code, PBEsol+U search for the lowest filling of the orbitals (31 atoms, 15 k-points, spin-polarised, light settings): 2.9 min on 16 vCPUs (Intel Xeon).", "Our DFT code, PBEsol+U relaxation (31 atoms, 30 k-points, spin-polarised, 8 steps): 34 s on 16 vCPUs (Intel Xeon).", "Our DFT code, PBEsol+U single point with band energies, 3 runs (31 atoms, 108 k-points, spin-polarised): from 24 s (bands at 11 k-points) to 87 s (bands at 80 k-points) on 16 vCPUs (Intel Xeon), summing to 2.8 min.", "Our DFT code, PBEsol+U DFPT permittivity and Born charges with their ground state (31 atoms, 75 k-points, 144-point k-mesh for the field's response in a reduced basis, spin-polarised): 14 min on 32 vCPUs (Intel Xeon).", "phonopy, phonon spectrum and thermal properties from given force constants (31 atoms): 13 s on 4 vCPUs (AMD EPYC).", "phonopy, phonon density of states from given force constants (31 atoms): 5 s on 4 vCPUs (AMD EPYC).", "Together these used 935 vCPU-hours."]}}